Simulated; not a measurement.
{"formula": "Sr3TiTaO7", "space_group": "Imm2", "property": "a calculation that gave no result", "of": {"calculation": "magnetocrystalline anisotropy", "settings": {"functional": "r2SCAN", "self-consistent": false}}, "method": {"name": "magnetocrystalline anisotropy, for the crystal as relaxed in r²SCAN+U (U = 1.4 eV on Ti)", "program": "dft"}, "notes": ["The remaining notes are on the crystal's structure and ground state.", "r²SCAN+U can choose the wrong magnetic order, or give one to a crystal that really has none.", "A U can give moments to a compound with one d electron that really has none, as it does the metal SrVO₃, and VO₂, whose ions really pair.", "With a U, an order of the d orbitals can distort a crystal far more than it really does."], "caution": "The crystal's structure or ground state is in some doubt; see the notes after the results.", "structure": {"cell": {"a": 3.965, "b": 3.99, "c": 20.659}, "sites": [["Sr", "2a", 0, 0, 0], ["Sr", "2a", 0, 0, 0.1726], ["Sr", "2a", 0, 0, 0.3713], ["Ti", "2a", 0, 0, 0.5827], ["Ta", "2a", 0, 0, 0.7799], ["O", "2a", 0, 0, 0.4862], ["O", "2a", 0, 0, 0.686], ["O", "2a", 0, 0, 0.8777], ["O", "2b", 0, 0.5, 0.0886], ["O", "2b", 0, 0.5, 0.2819], ["O", "2b", 0, 0.5, 0.5861], ["O", "2b", 0, 0.5, 0.7821]], "relaxed_in": "r²SCAN+U (U = 1.4 eV on Ti)", "starting_structure": "a calculated one, made by putting other elements into a structure from the Materials Project or the Crystallography Open Database and relaxing it with the learned potential PET-OMat"}, "ground_state": {"method": "r²SCAN+U", "program": "dft", "energy_above_hull_meV_per_atom": 18, "magnetic_order": "ferromagnetic", "kind_of_order_is_decided_in_this_method": false}, "notes_on_the_results": {"notes": ["The anisotropy is not settled, since the spins' response to spin–orbit coupling could not be solved.", "The remaining notes are on the crystal's structure and ground state.", "The crystal's structure is within 0.1 Å of space group I4mm.", "The crystal's relaxation began in space group I4mm with 12 atoms in the primitive cell, and didn't keep that symmetry.", "The magnetic order is undecided, since the lowest states are too close to rank with confidence.", "The ground state's Fermi level lies about 1.2 eV above a gap of about 2.3 eV, with 1 electron between them for every 12 atoms.", "The crystal comes out as a metal with its U, which suits insulators: a U favours moments, and an order of charges or orbitals that would open a gap can be missed."]}, "run_times": {"this_calculation": ["r²SCAN single point with force-theorem magnetic anisotropy, stopped by an error (12 atoms, 240 k-points, spin-polarised): 49 s on 16 vCPUs (AMD EPYC)."]}}